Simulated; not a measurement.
{"formula": "ScMgAuAl", "space_group": "F-43m", "property": "Mössbauer parameters", "of": {"nucleus": "197Au"}, "method": {"name": "r²SCAN", "program": "dft", "known_error": "In our tests on ten salts, and no alloy, its splittings missed the measured ones by 0.4 mm/s on average, and by as much where they were small."}, "notes": ["The parameters are for atoms at rest. They are calculated with harder PAW data than usual. Velocities are for the γ ray of 77.3 keV.", "The line was fitted to shifts from −1.47 to +2.45 mm/s, so one outside that range may be further off.", "The values leave out spin–orbit coupling."], "structure": {"cell": {"a": 6.663}, "sites": [["Sc", "4a", 0, 0, 0], ["Mg", "4b", 0.5, 0.5, 0.5], ["Au", "4c", 0.25, 0.25, 0.25], ["Al", "4d", 0.75, 0.75, 0.75]], "relaxed_in": "r²SCAN", "starting_structure": "a calculated one from the Alexandria database"}, "values": {"sites": {"Au": {"isomer_shift_mm_per_s": null, "quadrupole_splitting_mm_per_s": 0}}}, "ground_state": {"method": "r²SCAN", "program": "dft", "energy_above_hull_meV_per_atom": 118, "magnetic_order": "none"}, "notes_on_the_results": {"notes": ["At Au the isomer shift comes out as +4.46 mm/s.", "By Löwdin's projections, Au's d orbitals hold 9.64 electrons. These counts move charge from anions to cations, so they compare only between sites with like neighbours, and to about 0.03 electron.", "The isomer shift is against a source in Pt, from the density at the nucleus by a straight line that is fitted to the measured shifts of 12 sites. It misses those by nearly a fifth of their range, so the shift isn't given as a value."]}, "run_times": {"this_property": ["r²SCAN single point with electric field gradients, 2 runs (4 atoms, 800 eV cutoff): 28 s (17×17×17 k-mesh) and 58 s (24×24×24 k-mesh) on 4 vCPUs (AMD EPYC).", "r²SCAN single point (4 atoms, 14×14×14 k-mesh): 9 s on 4 vCPUs (AMD EPYC).", "Together these used 6.3 vCPU-minutes."]}}